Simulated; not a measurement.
{"film": "amorphous In–Zn oxide (In:Zn = 1:3)", "defect": "an oxygen vacancy", "method": "Plane-wave PAW DFT in VASP 6.6.1, with the potentials In_d, Ga_d_GW, Zn, O and H, at 450 eV, in a periodic amorphous cell of about 72 metal atoms, made self-consistent at the one k-point (¼, ¼, ¼). Each run begins with a rough one in PBEsol, which in a charged cell gives a BRMIX warning, as it starts from neutral atoms. Every run is a single point at a structure that r²SCAN relaxed in our DFT code, in a cell that a learned potential had quenched. A defect's structure is a minimum from a search about one site. It needn't be the lowest there, nor its charge the stable one. The cell has one defect for about 100 O, and a uniform background cancels any charge. Its O are matched to the perfect film's by the least movement, which also names any vacant site, and a distance from the defect is from the nearest of that site and its H. r²SCAN and LAK are meta-GGAs, and HSE06 is a screened hybrid. A shift is a core electron's binding energy, as XPS sees it, less its element's mean in the perfect cell. An initial-state shift has no hole, and is that of the depth of r²SCAN's 1s level, for the metals too. A shift with the hole comes from the cost in total energy of taking an electron from one atom's O 1s, In 3d, Ga 2p or Zn 2p shell and out of the cell, while the valence electrons relax, without spin, and the atoms and the other core electrons are held. That cost less the 1s level's depth is set against its mean over eight O, or two atoms of that metal, drawn at random from the perfect cell, and the difference is added to the initial-state shift. A defect's cell is aligned with the perfect one on the levels of the half of the atoms that lie furthest from the defect. The atoms described are any hydroxyl's O, the nearest metal to any H on metal and, where electrons are trapped, the nearby metal or pair of metals whose spheres gain most s electrons in r²SCAN. Beside an H, those must also match the metals that hold the electrons in our DFT code. If that leaves no O or no metal, the most changed one is added, which is that within 4 Å whose 1s level the defect moves most, up or down. In, Ga and Zn count as bonded to O within 2.65, 2.35 and 2.5 Å, and to H within 2.45, 2.2 and 2.25, and H to O within 1.3.", "film's_making": "The film is modelled by 7 cubic, periodic and stoichiometric cells of 153 atoms, with no surface and no hydrogen of their own. A learned potential cooled each from a melt, at 30 K/ps from 1,900 to 700 K, at no pressure. Most compositions were cooled more slowly, but those like this one then tend to crystallise. 3 more of this film's cells were dropped for beginning to crystallise. r²SCAN relaxed the cells to zero pressure, though a cube keeps a shear stress of about 1 GPa, and aged them: it put a vacancy (neutral, and +2) or a proton at each O, or a hydride beside each metal atom, relaxed, undid that and relaxed again, and kept any form that was over 0.04 eV lower with no O–O or metal–metal bond. A wider search can still find lower ones. A sputtered or ALD film isn't made so, and its structure may differ.", "known_errors": "An initial-state shift can have the wrong sign beside a defect: in our first 450 or so defects, r²SCAN's hole added 0.4 to 1.0 eV at a hydroxyl, and took 0.3 to 1.0 eV from a metal with trapped electrons, 0.2 ± 0.1 from a hydride's metal and 0.1 ± 0.2 from an O beside a vacancy. Beside a charged defect that was alone, with no free carriers, the shifts would be roughly 0.2 eV higher for each positive charge and lower for each negative one, which can be 100% of them, and that isn't added. The few drawn atoms leave the zero of the shifts with a hole unsure by about 0.04 eV, or 8% of a shift of 0.5 eV. In five defects' cells, a cutoff of 600 eV or four k-points moved r²SCAN's shifts by at most 0.01 eV, or 2% of their mean size. Between gases, such shifts were within about 5% of those of PySCF with all electrons, though each metal had only two or three gases. No larger cell was tried, and no second code has repeated a film.", "lab_check": "Against hydroxyls' measured O 1s shifts in eight crystalline hydroxides and oxyhydroxides, r²SCAN's were 14% (0.16 eV) off on average, mostly too small, which passes our bar of 25%. LAK's and HSE06's were 12% off. In amorphous InGaZnO₄, ZnGa₂O₄ and ZnAl₂O₄, seven separations of O 1s from a metal's line, less the same in that metal's own oxide, were 92% (0.23 eV) off in r²SCAN, which misses that bar, though the sources themselves scatter by 0.1 to 0.3 eV. The shifts of metal–metal bonds in GaSe and InSe had the right sign and were 33% too small, but are too few for a test. No shift at a vacancy or a hydride was checked.", "series": "XPS shifts: oxygen vacancies in amorphous In–Zn oxide (In:Zn = 1:3)", "cell": {"name": "cell 7, site 131", "atoms_with_no_defect": "In18 Zn54 O81", "side_Å": 12.42, "film's_density_g/cm³": 6.03}, "charge": "0", "metals_about_the_vacant_site_in_the_perfect_film": "InZn3", "atoms_within_4_Å_of_the_defect_or_described_below,_by_their_numbers_in_this_cell,_xyz_in_Å": "the vacant site: 0.00 0.00 0.00; In 13: -0.87 -1.36 0.47; Zn 53: -0.96 1.49 0.52; Zn 40: 0.67 -0.30 -1.97; O 81: 1.82 0.82 -0.86; Zn 65: 2.29 0.32 0.90; O 86: 0.19 -1.70 2.27; O 115: 0.52 2.86 0.59; O 103: -2.10 2.05 -0.99; O 150: -1.71 1.35 2.33; O 73: -2.82 -1.36 -0.79; O 131: -0.17 -2.02 -2.52; O 137: 0.08 1.41 -2.94; In 6: 1.05 2.73 -1.46; O 112: -0.41 -3.43 -0.01; O 111: 3.02 -1.41 1.08; Zn 42: -3.38 0.48 -1.39; O 122: -2.45 -2.00 1.97; O 106: 2.69 1.72 2.08; Zn 58: -2.13 -1.94 -2.53; Zn 60: -2.15 -0.42 3.15; Zn 35: 1.11 2.50 2.74; O 125: 2.31 -0.75 -3.01; Zn 71: 3.53 0.43 -1.75", "about_this_form": ["In r²SCAN this form's highest filled level lies over the conduction edge or within 0.3 eV of it, so in a larger cell the band may take its electrons."], "atoms": [{"line": "O 1s of atom 81", "is": "the most changed O within 4 Å", "neighbours_(and_how_many_O_each_metal_has)": "Zn at 1.89 Å (3 O), Zn at 1.95 Å (4 O), Zn at 1.97 Å (5 O), In at 2.14 Å (5 O)", "from_the_defect_Å": 2.17, "in_the_perfect_film": "Zn at 1.89 Å (4 O), Zn at 1.95 Å (4 O), In at 2.09 Å (5 O), Zn at 2.10 Å (5 O)", "moved_from_there_Å": 0.45, "initial-state_shift_in_r²SCAN_eV": 0.12, "of_which_the_change_from_the_perfect_film_eV": 0.71, "shift_with_the_hole_eV": {"r²SCAN": 0.04, "LAK": -0.03, "HSE06": -0.01}}, {"line": "In 3d of atom 13", "is": "a metal with a share of the trapped electrons", "neighbours": "O at 2.12, 2.17, 2.27 and 2.31 Å; nearest metal Zn at 2.85 Å", "from_the_defect_Å": 1.68, "in_the_perfect_film": "O at 2.06, 2.07, 2.09, 2.16 and 2.19 Å; nearest metal Zn at 3.17 Å", "moved_from_there_Å": 0.38, "s_electrons_gained_in_r²SCAN": 0.13, "initial-state_shift_in_r²SCAN_eV": -0.14, "of_which_the_change_from_the_perfect_film_eV": 0.39, "shift_with_the_hole_eV": {"r²SCAN": -0.82, "LAK": -0.88, "HSE06": -0.96}}], "other_atoms_within_4_Å": {"columns": "the atom (and its neighbours), its distance from the defect in Å, its initial-state shift in r²SCAN, and the change in that from the perfect film, in eV", "rows": ["Zn 53 (3 O, was 4 O) 1.85 0.58 0.74", "Zn 40 (4 O, was 5 O) 2.10 0.18 0.54", "Zn 65 (3 O, was 4 O) 2.48 0.50 0.71", "O 86 (In3) 2.84 -0.82 -0.02", "O 115 (InZn3) 2.97 0.16 0.24", "O 103 (InZn3) 3.10 0.01 -0.41", "O 150 (Zn4) 3.19 0.08 0.00", "O 73 (In2Zn2) 3.23 0.03 -0.13", "O 131 (Zn4) 3.23 0.17 0.17", "O 137 (InZn4) 3.26 0.03 -0.12", "In 6 (5 O) 3.27 0.40 0.26", "O 112 (InZn3) 3.45 -0.25 -0.07", "O 111 (InZn3) 3.50 0.19 0.10", "Zn 42 (5 O) 3.69 -0.23 -0.08", "O 122 (In3Zn) 3.72 -0.41 -0.05", "O 106 (Zn4) 3.81 0.26 0.08", "Zn 58 (4 O) 3.83 -0.16 0.01", "Zn 60 (4 O) 3.84 -0.23 0.00", "Zn 35 (4 O) 3.87 0.54 -0.20", "O 125 (Zn4) 3.87 -0.70 -0.10", "Zn 71 (5 O, was 4 O) 3.97 -0.16 0.02"]}, "initial-state_shifts_in_r²SCAN_of_the_cell's_80_O": {"mean_change_from_the_perfect_film_of_the_13_within_4_Å_eV": 0.03, "greatest_eV": {"here": 0.59, "at_the_same_sites_in_the_perfect_film": 0.6}, "number_over_+0.8_eV": {"here": 0, "at_the_same_sites_in_the_perfect_film": 0}}, "mean_seconds_for_one_hole_on_16_vCPUs,_with_the_last_two_starting_from_r²SCAN's_orbitals": {"the start in PBEsol": 170, "r²SCAN": 276, "LAK": 366, "HSE06": 1806}, "run_times": ["r²SCAN ground state, with core levels and field gradients, in VASP, 2 runs (152 to 153 atoms): 355 to 891 s each on 16 vCPUs (Intel Xeon).", "single points with a core hole in r²SCAN, then LAK, then HSE06, in VASP, 2 runs (152 atoms): 2,580 to 2,661 s each on 16 vCPUs (AMD EPYC).", "LAK ground state, with core levels and field gradients, in VASP (152 atoms): 604 s on 16 vCPUs (Intel Xeon).", "HSE06 ground state, with core levels and field gradients, in VASP (152 atoms): 1,878 s on 16 vCPUs (Intel Xeon)."]}